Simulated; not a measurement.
{"formula": "PdPtAl2", "space_group": "Fm-3m", "property": "optical response and colour of a metal", "method": {"name": "r²SCAN", "program": "dft", "known_error": "In our tests on 21 metals, its reflectance near 633 nm missed the measured one by 4 percentage points in the median, but by 19 to 28 in copper, TiN and AuAl₂, and in an earlier test by 38 in VN."}, "notes": ["The spectrum is that of independent particles, without local fields or spin–orbit coupling. The free electrons' damping isn't calculated, but taken as 0.1 eV. The transitions between bands are smeared by 0.1 eV, and their lifetimes, which would smooth peaks and dips, are left out.", "A reflectance is a flat surface's at normal incidence, and the colour is that of its mirror reflection in daylight. They and ε are means over polarisations. The film is free-standing and has that mean ε, and the sunlight is AM1.5G. The sphere is far smaller than the wavelength, and a value for a range is a mean over photon energy. The dip is the lowest clear local minimum from 390 to 750 nm, and its place is only rough.", "The lowest plasmon is taken as the first energy at which ε₁ rises through zero with an ε₂ under 2, or under 5 if that zero is sharp. The strongest peak of energy loss can lie far higher. Over 8 eV ε₁ often grazes zero, so the plasmon can be many eV wide, and another zero could have counted. Its energy hasn't been tested against measurement."], "caution": "The crystal's structure or ground state is in some doubt; see the notes after the results.", "values": {"unscreened_plasma_energy_of_free_electrons_eV": 8.08, "lowest_plasmon_eV": 19.17, "interband_onset_eV": null, "reflectance_percent": {"450 nm": 31, "550 nm": 43, "633 nm": 81, "650 nm": 85}, "permittivity_at_633_nm": {"ε1": -7.2, "ε2": 2.4}, "dip_in_reflectance": {"wavelength_nm": 490, "reflectance_percent": 22}, "interband_ε2": {"0.5 eV": 37, "0.75 eV": 11, "1 eV": 4.4, "1.25 eV": 1.9, "1.5 eV": 0.97, "2 eV": 1.8, "3 eV": 10, "5 eV": 5.4}, "plasmonic_quality_−ε1/ε2_at_633_nm": 3.0, "colour_CIELAB": {"L*": 75, "a*": 27, "b*": 23, "C*": 36}, "sunlight_absorbed_by_an_opaque_piece_percent": 26, "daylight_through_a_10_nm_film_percent": 68, "absorption_of_a_small_sphere_in_water_um2_per_um3": {"400 to 700 nm": 31, "700 to 1350 nm": 1.2}, "mean_interband_ε2_from_800_to_2500_nm": 7.7}, "structure": {"cell": {"a": 6.115}, "sites": [["Pd", "4a", 0, 0, 0], ["Pt", "4b", 0.5, 0.5, 0.5], ["Al", "8c", 0.25, 0.25, 0.25]], "relaxed_in": "r²SCAN", "starting_structure": "a calculated one from the Alexandria database"}, "ground_state": {"method": "r²SCAN", "program": "dft", "energy_above_hull_meV_per_atom": 59, "magnetic_order": "none"}, "notes_on_the_results": {"notes": ["The mean ε₁ first rises through zero at 2.39 eV, but with an ε₂ of 3.7 that is too damped to count as a plasmon. With such a loss a zero counts only if its width is under a fifth of its energy, and this one's width is 0.51 eV. The lowest zero that is sharp, or has little loss, is the plasmon at 19.17 eV.", "Up to 8 eV, the mean ε₂ of the transitions between bands has a local peak of 11 at 3.3 eV. It is already over 1 at 0.3 eV, the lowest energy that is looked at, so no onset is given. But it falls under 1 higher up. Counting only energies below 5 eV, it stays there longest from 1.49 eV, and that stretch ends at 1.81 eV. A clear window, in which it stays under 1 just above the plasmon, is looked for only where the plasmon lies under 5 eV.", "Between 0.5 and 5 eV, a small sphere of it in water absorbs with its most prominent peak at 2.15 eV, where its cross-section for each volume is 77 μm² per μm³ and ε is −3.6 + 3.0i. The sphere's plasmon needs ε₁ near −3.5 and a small ε₂.", "The remaining notes are on the crystal's structure and ground state.", "The crystal lies 59 meV per atom above another structure of this formula, one from OQMD in space group P2_1."]}, "run_times": {"this_property": ["r²SCAN single point with independent-particle optics (4 atoms, 1,024 k-points, 51 bands, k·p interpolation between the k-points): 13 s on 4 vCPUs (AMD EPYC)."]}}